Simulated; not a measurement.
{"formula": "Cs4(O2)6Cl", "space_group": "Im-3", "property": "orbital make-up of the electronic states", "method": {"name": "r²SCAN, with Löwdin's projections of the states", "program": "our DFT code", "known_error": "In our tests on 61 crystals, our DFT code and VASP agreed within 0.05 eV on a centre and 1 point on a share nine times in ten, but another choice of orbitals often changes a share by 10 to 60% of itself, and typically moves a centre by 0.1 eV, or by 0.3 for an early metal's d and 0.7 for a metal's p."}, "notes": ["Our DFT code projects the states on free atoms' orbitals, made orthogonal by Löwdin's method, and our own script averages over energy, so counts and shares are approximate.", "A shell's centre is the mean energy of the middle 80% of its filled states, over all its element's atoms, and its marks are the means around their 10% and 90% points. Its count includes its share of the bonds, so a formally empty shell has one too.", "What a shell has below the lowest energy that is counted, as in the 2s bands of N, O and F, is left out, so its count can be short.", "Energies are from the valence-band top, and states are counted down to −12 eV, or −17 for Cs 5p. A shell may have gaps between its marks, so its centre is a mean and needn't be a level. Weight in a distant band can pull a mark far out, and the centre too.", "The shares of the highest filled and the lowest empty state are means over any states that are degenerate with them. Those within 0.3 eV can differ, since a flatter band nearby can outweigh that state.", "The rest of the states lies in shells that aren't named, such as most elements' outer s, or in no orbital, as between the atoms. Most metals' empty p shells aren't projected on, so their neighbours' counts and shares take in part of that weight.", "The empty d shell of Cs isn't projected on, so the other atoms' shares take in part of that weight.", "These states are calculated without spin–orbit coupling, which would split Cs 5p.", "The remaining notes are on the crystal's structure and ground state.", "r²SCAN can choose the wrong magnetic order, or give one to a crystal that really has none."], "caution": "The crystal's structure or ground state is in some doubt; see the notes after the results.", "structure": {"cell": {"a": 9.151}, "sites": [["Cs", "8c", 0.25, 0.25, 0.25], ["Cl", "2a", 0, 0, 0], ["O", "24g", 0, 0.1113, 0.4311]], "relaxed_in": "r²SCAN", "starting_structure": "a calculated one from the Alexandria database"}, "values": {"filled_shells": {"Cs 5p": {"electrons_per_atom": 6.0, "centre_eV": -8.12, "lower_mark_eV": -8.8, "upper_mark_eV": -7.0}, "Cl 3p": {"electrons_per_atom": 5.8, "centre_eV": -1.73, "lower_mark_eV": -1.8, "upper_mark_eV": -1.6}, "O 2p": {"electrons_per_atom": 4.0, "centre_eV": -5.28, "lower_mark_eV": -8.6, "upper_mark_eV": -0.8}}, "shares_within_0.3_eV_of_the_valence_band_top_percent": {"O 2p": 96, "the rest": 4}, "shares_within_0.3_eV_of_the_conduction_band_bottom_percent": {"O 2p": 97, "the rest": 3}, "shares_of_the_highest_filled_state_percent": {"O 2p": 97, "the rest": 3}, "shares_of_the_lowest_empty_state_percent": {"O 2p": 97, "the rest": 3}, "other_spins_edge_below_the_valence_band_top_eV": 0.42, "other_spins_edge_above_the_conduction_band_bottom_eV": 0.63, "top_and_bottom_have_opposite_spins": false}, "ground_state": {"method": "r²SCAN", "program": "our DFT code", "energy_above_hull_meV_per_atom": 56, "magnetic_order": "ferromagnetic", "kind_of_order_is_decided_in_this_method": false}, "notes_on_the_results": {"notes": ["The highest energy at which Cs 5p holds most of the states is −7.87 eV, with no empty range between that and the next filled states.", "The remaining notes are on the crystal's structure and ground state.", "The magnetic order is undecided, since the lowest states are too close to rank with confidence.", "Where a spin is spread over several atoms, as here, the gap in r²SCAN was typically about half of HSE06's in our tests."]}, "run_times": {"this_property": ["Our DFT code, r²SCAN single point with density of states (17 atoms, 5×5×5 k-mesh, 9×9×9 k-mesh for the density of states, spin-polarised): 16 s on 16 vCPUs (AMD EPYC)."]}}